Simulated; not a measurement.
{"formula": "Ce5Hf2O12", "space_group": "C2/m", "property": "Bader charges", "method": {"name": "r²SCAN+U (U = 1 eV on Ce), with Bader's analysis of the density", "program": "our DFT code", "known_error": "In our tests on over 100 crystals, our DFT code's and VASP's mean charges of an element differed by 0.01 e in the median, and by about 0.3 e at most, in perchlorates, where our DFT code's match a calculation with all the electrons."}, "notes": ["A Bader charge is not an oxidation state: in a salt it's usually smaller, and in an alloy it also counts how the atoms share the space.", "Our own script averages the atoms' charges, and gives any maximum of the density on a bond between two like atoms of a non-metal or metalloid to those atoms.", "Electrons between the atoms, as in an electride, count as an atom's unless the density has a maximum there.", "The values leave out spin–orbit coupling.", "The remaining notes are on the crystal's structure and ground state.", "r²SCAN+U can choose the wrong magnetic order, or give one to a crystal that really has none."], "caution": "The crystal's structure or ground state is in some doubt; see the notes after the results.", "values": {"mean_charges_e": {"Ce": 2.23, "Hf": 2.64, "O": -1.37}, "mean_basin_volumes_Å3": {"Ce": 17.8, "Hf": 9.8, "O": 15.0}}, "structure": {"cell": {"a": 12.891, "b": 6.189, "c": 7.562, "beta": 106.95}, "sites": [["Ce", "2a", 0, 0, 0], ["Ce", "4i", 0.3041, 0, 0.1407], ["Ce", "4i", 0.3039, 0, 0.6636], ["Hf", "4h", 0, 0.2435, 0.5], ["O", "4i", 0.0017, 0, 0.3168], ["O", "4i", 0.4983, 0, 0.685], ["O", "8j", 0.1558, 0.2488, 0.0732], ["O", "8j", 0.1666, 0.2704, 0.5873]], "relaxed_in": "r²SCAN+U (U = 1 eV on Ce)", "starting_structure": "a calculated one from the Alexandria database"}, "ground_state": {"method": "r²SCAN+U", "program": "our DFT code", "energy_above_hull_meV_per_atom": 32, "magnetic_order": "ferromagnetic", "kind_of_order_is_decided_in_this_method": false}, "notes_on_the_results": {"notes": ["The remaining notes are on the crystal's structure and ground state.", "The magnetic order is undecided, since the lowest states are too close to rank with confidence.", "The crystal comes out as a metal with its U, which suits insulators: a U favours moments, and an order of charges or orbitals that would open a gap can be missed."]}, "run_times": {"this_property": ["Our DFT code, r²SCAN+U single point with Bader charges (19 atoms, 336 k-points, spin-polarised): 11 min on 16 vCPUs (Intel Xeon)."]}}